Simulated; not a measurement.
{"formula": "Sr3Al2Si2", "space_group": "Immm", "property": "electron–phonon coupling and superconductivity", "method": {"name": "Harmonic phonons and their coupling to the electrons by linear response in r²SCAN, without spin–orbit coupling, and then the isotropic Eliashberg equations, with an assumed μ* of 0.13, the conventional value (arXiv:cond-mat/9604124), which we take at the phonons' root mean square energy", "program": "dft", "known_error": "In our tests on 39 superconductors it gave 0.3 to 5.5 times the measured transition temperature, and typically 1.3 times, on 20 its λ was typically 1.5 times the value inferred from experiment, and a few metals that hardly superconduct, or don't, got transitions of up to 12 K."}, "notes": ["The mesh of phonons stands for a supercell 13 Å wide. The electrons' smearing of 0.4 eV, with which the phonons were calculated, can hide a weak charge-density wave. For the sums over the Fermi surface, the phonons and their coupling were interpolated onto a much denser mesh.", "A transition temperature of zero means that none was found down to 0.1 K."], "caution": "Some of these results are doubtful; see the notes after them.", "values": {"electron_phonon_coupling_lambda": 0.26, "lambda_by_the_element_that_moves": {"Sr": 0.1, "Al": 0.1, "Si": 0.06}, "three_lowest_branches_share_of_lambda_percent": 12, "most_strongly_coupled_share_of_the_zone_that_gives_half_of_lambda_percent": 38, "superconducting_temperature_K": 0.0, "superconducting_temperature_at_other_mu_star_K": {"0.10": 0, "0.16": 0}, "superconducting_temperature_anisotropic_K": 0.0, "sommerfeld_coefficient_with_phonon_enhancement_mJ_per_K2_per_mol_of_formula_units": 5.5, "states_of_both_spins_at_fermi_level_per_eV_per_atom": 0.26, "plasma_energy_eV": 2.3, "root_mean_square_fermi_speed_1e6_m_per_s": 0.47, "coupling_weighted_logarithmic_mean_phonon_energy_meV": 18, "coupling_weighted_root_mean_square_phonon_energy_meV": 22, "lambda_times_mean_square_phonon_energy_meV2": 130, "phonon_energy_below_which_half_of_lambda_lies_meV": 20, "highest_phonon_energy_meV": 50}, "structure": {"cell": {"a": 4.206, "b": 4.85, "c": 19.185}, "sites": [["Sr", "2a", 0, 0, 0], ["Sr", "4j", 0.5, 0, 0.1848], ["Al", "4i", 0, 0, 0.4331], ["Si", "4j", 0.5, 0, 0.3612]], "relaxed_in": "r²SCAN", "starting_structure": "a measured one from the Crystallography Open Database"}, "ground_state": {"method": "r²SCAN", "program": "dft", "energy_above_hull_meV_per_atom": 0, "magnetic_order": "none"}, "notes_on_the_results": {"notes": ["With an eighth of the points on the mesh for the Fermi surface, λ comes out 1% higher. The full mesh's density of states is within 3% of the converged one. The phonons' own mesh wasn't refined. The phonons were calculated directly at none of the wavevectors that would double the primitive cell, so an instability there could be missed."]}, "run_times": {"this_property": ["r²SCAN single point, 2 runs (7 atoms): 6 s (48 k-points) and 20 s (480 k-points) on 4 vCPUs (AMD EPYC).", "r²SCAN relaxation (7 atoms, 200 k-points, 4 steps): 6 s on 16 vCPUs (AMD EPYC).", "r²SCAN DFPT electron–phonon coupling with its ground state, Boltzmann resistivity and Eliashberg equations (7 atoms, 243 k-points, 9-point q-mesh, 4,608-point fine k- and q-mesh): 29 min on 60 vCPUs (Intel Xeon).", "Together these used 29 vCPU-hours."]}}